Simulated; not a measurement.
{"formula": "ErOsB4", "space_group": "Pbam", "property": "electric field gradients and quadrupole couplings", "method": {"name": "r²SCAN", "program": "our DFT code", "known_error": "These runs use's own PAW data, which differ from the ground state's."}, "notes": ["The gradients are for atoms at rest. Vzz is the tensor's principal value of largest size. A coupling is the size of eQVzz/h, for the isotope's tabulated quadrupole moment Q (Stone, IAEA, INDC(NDS)-0833, 2021). A site's number counts its element's sites in the structure's order.", "Spin–orbit coupling is left out, which can move the gradients at and beside Os. In our tests it moved some heavy elements' by next to nothing, and Bi's in Bi₂Se₃ by over half.", "We haven't compared a gradient at Os with measurement, so the known error doesn't cover it.", "In our tests on five metals of lanthanides with 4f in the core, each relaxed in both codes, our DFT code's and VASP's gradients at atoms other than the lanthanide and Pt differed by up to a quarter, and small ones and their asymmetries by more.", "Any hyperfine field from the 4f moments of Er is left out.", "The remaining notes are on the crystal's structure and ground state.", "Er is calculated as trivalent, with its 4f electrons held in the core, so their moment and levels are left out. Its PAW file is pslibrary's, regenerated with an added f projector that was set by agreement with VASP.", "The ground state's values with spin–orbit coupling are our DFT code's without it, plus the changes that VASP finds in r²SCAN, since our DFT code can't add it with our PAW files that hold 4f electrons in the core."], "caution": "Some of these results are doubtful; see the notes after them.", "structure": {"cell": {"a": 5.925, "b": 11.461, "c": 3.547}, "sites": [["Er", "4g", 0.1284, 0.1501, 0], ["Os", "4g", 0.1416, 0.4063, 0], ["B", "4h", 0.0246, 0.6917, 0.5], ["B", "4h", 0.1127, 0.547, 0.5], ["B", "4h", 0.136, 0.9702, 0.5], ["B", "4h", 0.2099, 0.8142, 0.5]], "relaxed_in": "r²SCAN", "starting_structure": "a calculated one from the Materials Project"}, "values": {"sites": {"Er": {"Vzz_1e21_V_per_m2": null}, "Os": {"Vzz_1e21_V_per_m2": 6.72, "asymmetry": 0.57, "Vzz_axis": "along c", "isotope": "189Os", "quadrupole_coupling_size_MHz": 140, "highest_NQR_line_MHz": 73.6}, "B1": {"Vzz_1e21_V_per_m2": -0.8, "asymmetry": 0.21, "isotope": "11B", "quadrupole_coupling_size_MHz": 0.787, "highest_NQR_line_MHz": 0.397}, "B2": {"Vzz_1e21_V_per_m2": 1.01, "asymmetry": 0.36, "isotope": "11B", "quadrupole_coupling_size_MHz": 0.995, "highest_NQR_line_MHz": 0.508}, "B3": {"Vzz_1e21_V_per_m2": -0.85, "asymmetry": 0.41, "isotope": "11B", "quadrupole_coupling_size_MHz": 0.833, "highest_NQR_line_MHz": 0.428}, "B4": {"Vzz_1e21_V_per_m2": -0.69, "asymmetry": 0.88, "isotope": "11B", "quadrupole_coupling_size_MHz": 0.677, "highest_NQR_line_MHz": 0.38}}}, "ground_state": {"method": "r²SCAN", "program": "our DFT code", "energy_above_hull_meV_per_atom": 0, "magnetic_order_without_4f_moments": "none"}, "notes_on_the_results": {"notes": ["In 10²¹ V/m², Vzz comes out as +7.98 (asymmetry 0.37) at Er. That isn't given as a value, since the 4f electrons are frozen as a round shell, which leaves out their own gradient.", "By Löwdin's projections in our DFT code, Os's d orbitals hold 6.78 electrons, and dxy + dx²−y² − (dxz + dyz)/2 − dz² is +0.26, with z along the axis of Vzz. These counts move charge from anions to cations, so they compare only between sites with like neighbours, and to about 0.03 electron. A positive imbalance makes Vzz more positive, but uneven p orbitals, which aren't counted, often outweigh it.", "At B1, B2, B3 and B4, a coarser mesh of k-points may change the gradient by up to a quarter, or by 0.04 × 10²¹ V/m² where it is small.", "Where the asymmetry is near 1, Vzz's sign and axis say little."]}, "run_times": {"this_property": ["Our DFT code, r²SCAN single point with electric field gradients (24 atoms, 810 k-points): 2.8 min on 4 vCPUs (Intel Xeon).", "Our DFT code, r²SCAN single point with electric field gradients on a coarser k-mesh as a check (24 atoms, 360 k-points): 62 s on 4 vCPUs (Intel Xeon).", "Our DFT code, r²SCAN single point (24 atoms, 360 k-points): 21 s on 16 vCPUs (AMD EPYC).", "Together these used 21 vCPU-minutes."]}}